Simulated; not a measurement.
{"material": "amorphous Hf₅₂Al₃₈Lu₁₀ oxide", "family": "amorphous high-κ oxides", "design": {"base": "Hf", "second": "Al", "second_percent": 38, "third": "Lu", "third_percent": 10, "fourth": null, "fourth_percent": 0, "nitrogen": 0}, "nominal_atomic_percent": {"Al": 13.77, "Hf": 18.84, "Lu": 3.62, "O": 63.77}, "method": "One cell of this glass, which learned potentials quenched from the melt and DFT then relaxed. One cell's values scatter about the glass's. Springs kept the hot anions from pairing. So fast a quench leaves more disorder than a real glass has, and the composition may really crystallise or unmix. VASP then calculated the cells in r²SCAN+rVV10 at one k-point, without spin. A cell counts as relaxed if no force is over 0.15 eV/Å. A learned potential proposes how the ions follow a strain or a field, and directions in which it slides are pinned. That can leave one cell's modulus a fifth too high. The moduli are Voigt's averages, an upper bound. Neighbours are counted within 1.32 times the cation's usual distance to its three nearest anions, and their means are over the cations. The mean bond length averages each kind of bond's median. The formation energy is from the elements' crystals and molecules, whose runs had their own cutoff and k-meshes, with no correction. The electrons' responses are plain r²SCAN's. The spectrum is of independent electrons on a finer mesh, with the empty bands raised by HSE06's shift. Tauc's line is fitted where α is 30,000 to 200,000 per cm, and no gap is given where it ends well below the cells' lowest transitions. The index is at 633 nm, from ε∞ in a finite field, with that spectrum's dispersion.", "check_against_measurements": {"summary": "Against measurements on dense films and bulk glasses of oxides and oxynitrides, this method's mean error, and its root-mean-square error in a change, were: density 1% low and 5% (45 cases); Young's modulus 18% low and 21% (29 cases); index 1% high and 3% (34 cases); dielectric constant κ 3% low and 37% (76 cases); Tauc gap 13% low and 23% (31 cases, and 1 with no value). Over amorphous materials of all sorts, they were 1% high and 2% for 50 bond lengths, and 1% high and 13% for 53 coordination numbers. No formation energy or thermal conductivity was compared.", "properties": {"density": {"bar": "met", "least_change_taken_as_resolved": "12%"}, "Young's modulus": {"bar": "missed, with an error in a change of 21% (23% among films), against a bar of 11% and 64% for predicting no change", "least_change_taken_as_resolved": "26%"}, "refractive index": {"bar": "missed, with an error in a change of 4.1% among films, against a bar of 3.5% and 19% for predicting no change", "least_change_taken_as_resolved": "7%"}, "dielectric constant κ": {"bar": "missed, with an error in a change of 37% (45% among films), against a bar of 15% and 90% for predicting no change", "least_change_taken_as_resolved": "57%"}, "Tauc gap": {"bar": "missed, with an error in a change of 23%, against a bar of 9% and 39% for predicting no change", "least_change_taken_as_resolved": "26%"}, "mean bond length": {"bar": "missed, with an error in a change of 2.7% among films, against a bar of 2% and 22% for predicting no change", "least_change_taken_as_resolved": "4%"}, "mean coordination number": {"bar": "missed, with an error in a change of 13% (15% among films), against a bar of 10% and 69% for predicting no change", "least_change_taken_as_resolved": "17%"}}}, "atoms_in_the_cell": {"Al": 14, "Hf": 19, "Lu": 4, "O": 65}, "density_g_per_cm3": 7.369, "youngs_modulus_gpa": 160.426, "mean_coordination": 5.595, "mean_bond_length_angstrom": 2.032, "formation_energy_ev_per_atom": -3.564, "static_dielectric_constant": 14.397, "refractive_index": 1.93, "tauc_gap_ev": 5.693, "bulk_modulus_gpa": 135.019, "shear_modulus_gpa": 61.609, "electronic_dielectric_constant": 3.636, "hse06_gap_between_levels_at_gamma_ev": 5.155, "failures": [], "structure_from_the_learned_potential": {"cubic_cell_side_angstrom": 10.765, "positions_angstrom": {"Al": [[8.731, 1.995, 0.11], [5.544, 7.277, 2.177], [9.822, 3.511, 8.158], [6.034, 5.242, 4.587], [1.982, 4.854, 2.241], [7.177, 6.343, 7.669], [0.493, 0.94, 9.465], [8.757, 10.105, 0.19], [7.148, 3.281, 8.509], [7.859, 7.493, 5.223], [8.494, 3.699, 5.913], [0.414, 9.815, 3.842], [1.893, 7.149, 8.508], [7.297, 3.301, 2.78]], "Hf": [[1.82, 4.627, 9.788], [2.007, 0.217, 1.517], [3.186, 4.891, 6.21], [4.359, 2.864, 8.968], [8.818, 7.828, 2.489], [2.497, 7.551, 4.19], [9.48, 0.861, 6.313], [1.298, 9.44, 6.852], [4.213, 10.132, 3.952], [6.313, 7.977, 10.176], [5.301, 4.572, 0.923], [9.542, 4.72, 0.399], [1.958, 1.817, 7.028], [5.588, 0.601, 6.623], [0.877, 7.779, 0.927], [7.792, 10.704, 3.685], [9.284, 8.348, 8.668], [5.542, 0.724, 1.072], [4.716, 8.258, 6.731]], "Lu": [[3.643, 10.267, 9.343], [10.48, 2.369, 3.177], [10.595, 6.393, 5.866], [3.672, 2.825, 3.636]], "O": [[5.219, 9.588, 0.067], [2.377, 3.111, 5.66], [5.132, 6.598, 0.522], [1.454, 1.372, 0.071], [9.88, 9.948, 7.483], [3.74, 1.172, 7.633], [4.267, 1.279, 10.406], [0.936, 0.434, 5.878], [7.601, 8.641, 3.98], [10.558, 4.624, 9.343], [0.904, 4.679, 0.846], [9.796, 2.887, 1.181], [8.63, 9.866, 1.926], [3.662, 4.22, 10.443], [2.22, 2.976, 8.683], [6.031, 3.737, 9.901], [9.856, 4.61, 6.707], [1.564, 3.388, 3.134], [1.932, 6.67, 2.382], [7.678, 4.371, 1.38], [2.952, 8.438, 8.059], [8.503, 7.453, 6.87], [2.047, 5.57, 7.855], [2.127, 9.318, 0.436], [5.232, 9.871, 7.954], [4.47, 1.125, 4.988], [5.725, 7.244, 8.267], [0.496, 0.517, 2.744], [7.401, 0.915, 0.385], [9.718, 2.541, 5.137], [10.716, 8.581, 2.584], [4.609, 4.31, 4.848], [9.121, 6.666, 4.281], [0.712, 8.425, 5.124], [1.749, 6.73, 10.162], [7.495, 0.594, 5.71], [3.691, 4.493, 2.186], [5.932, 10.533, 2.835], [5.987, 5.768, 2.924], [10.149, 8.772, 10.479], [9.639, 10.462, 4.568], [0.02, 1.963, 8.005], [4.376, 8.119, 3.203], [4.411, 4.258, 7.581], [3.69, 0.851, 2.379], [8.473, 2.505, 7.296], [9.813, 6.534, 1.214], [5.59, 9.522, 5.451], [8.011, 6.774, 9.287], [6.433, 6.588, 5.722], [7.324, 4.634, 7.351], [8.188, 1.81, 3.008], [1.604, 5.843, 4.926], [8.595, 3.255, 9.633], [3.764, 6.81, 5.676], [7.405, 4.045, 4.483], [3.086, 9.297, 5.693], [2.23, 9.583, 3.343], [9.703, 0.661, 10.228], [7.091, 7.812, 1.366], [5.699, 2.752, 2.127], [7.788, 9.354, 9.66], [1.585, 10.702, 8.486], [0.39, 7.711, 7.767], [6.071, 1.979, 8.035]]}}, "structure_relaxed_by_dft": {"cubic_cell_side_angstrom": 10.747, "positions_angstrom": {"Al": [[8.701, 2.007, 0.108], [5.543, 7.272, 2.171], [9.797, 3.505, 8.139], [6.035, 5.245, 4.592], [1.969, 4.851, 2.232], [7.172, 6.321, 7.664], [0.485, 0.951, 9.443], [8.744, 10.101, 0.189], [7.126, 3.263, 8.484], [7.845, 7.485, 5.217], [8.468, 3.685, 5.905], [0.417, 9.803, 3.83], [1.896, 7.126, 8.503], [7.281, 3.31, 2.769]], "Hf": [[1.812, 4.609, 9.772], [2.006, 0.255, 1.506], [3.188, 4.876, 6.199], [4.34, 2.843, 8.955], [8.814, 7.811, 2.484], [2.501, 7.538, 4.171], [9.457, 0.851, 6.309], [1.308, 9.416, 6.838], [4.205, 10.115, 3.949], [6.307, 7.966, 10.161], [5.291, 4.565, 0.916], [9.516, 4.737, 0.367], [1.955, 1.806, 7.009], [5.575, 0.58, 6.619], [0.884, 7.78, 0.92], [7.781, 10.69, 3.679], [9.276, 8.338, 8.654], [5.528, 0.715, 1.076], [4.723, 8.225, 6.722]], "Lu": [[3.622, 10.226, 9.346], [10.436, 2.366, 3.163], [10.579, 6.394, 5.87], [3.666, 2.816, 3.633]], "O": [[5.209, 9.568, 0.095], [2.396, 3.093, 5.637], [5.128, 6.59, 0.52], [1.431, 1.41, 0.068], [9.85, 9.924, 7.472], [3.726, 1.14, 7.628], [4.234, 1.274, 10.408], [0.933, 0.421, 5.865], [7.596, 8.632, 3.976], [10.539, 4.626, 9.307], [0.89, 4.679, 0.84], [9.772, 2.907, 1.167], [8.617, 9.85, 1.922], [3.652, 4.205, 10.425], [2.208, 2.964, 8.655], [6.022, 3.714, 9.882], [9.831, 4.599, 6.693], [1.559, 3.374, 3.112], [1.923, 6.665, 2.377], [7.655, 4.373, 1.362], [2.95, 8.411, 8.04], [8.488, 7.445, 6.865], [2.053, 5.554, 7.84], [2.131, 9.337, 0.426], [5.236, 9.831, 7.956], [4.461, 1.121, 4.989], [5.728, 7.221, 8.265], [0.487, 0.513, 2.726], [7.384, 0.912, 0.384], [9.696, 2.53, 5.141], [10.705, 8.573, 2.578], [4.621, 4.304, 4.849], [9.1, 6.645, 4.273], [0.712, 8.412, 5.11], [1.751, 6.714, 10.155], [7.475, 0.587, 5.697], [3.685, 4.509, 2.182], [5.925, 10.511, 2.835], [5.996, 5.777, 2.933], [10.146, 8.771, 10.461], [9.629, 10.444, 4.56], [0.012, 1.956, 7.974], [4.367, 8.107, 3.195], [4.412, 4.255, 7.582], [3.699, 0.852, 2.381], [8.445, 2.484, 7.286], [9.804, 6.546, 1.194], [5.583, 9.493, 5.442], [8.016, 6.736, 9.284], [6.419, 6.586, 5.734], [7.311, 4.617, 7.325], [8.168, 1.816, 2.992], [1.609, 5.824, 4.911], [8.575, 3.261, 9.605], [3.767, 6.792, 5.654], [7.396, 4.041, 4.474], [3.095, 9.277, 5.685], [2.228, 9.581, 3.341], [9.679, 0.677, 10.203], [7.09, 7.801, 1.356], [5.681, 2.755, 2.129], [7.776, 9.335, 9.649], [1.565, 10.681, 8.475], [0.394, 7.692, 7.769], [6.054, 1.957, 8.023]]}}, "run_times": ["melt and quench on the learned potential PET-MAD-S 1.6 (with VASP's single points, to correct its pressure), 6 runs (97 to 102 atoms): 8,352 to 9,104 s each on 4 vCPUs (AMD EPYC).", "r²SCAN+rVV10 relaxation in VASP, 6 runs (97 to 102 atoms): 566 to 1,826 s each on 16 vCPUs (AMD EPYC, Intel Xeon).", "r²SCAN response to a field in VASP, 4 runs (97 to 102 atoms): 1,646 to 2,891 s each on 16 vCPUs (AMD EPYC).", "r²SCAN+rVV10 force constants in VASP, 4 runs (97 to 102 atoms): 819 to 982 s each on 16 vCPUs (AMD EPYC, Intel Xeon).", "r²SCAN+rVV10 elastic constants in VASP, 6 runs (97 to 102 atoms): 1,143 to 2,113 s each on 16 vCPUs (AMD EPYC).", "HSE06 levels in VASP, 4 runs (97 to 102 atoms): 305 to 455 s each on 16 vCPUs (AMD EPYC).", "r²SCAN optical spectrum in VASP, 4 runs (97 to 102 atoms): 741 to 1,181 s each on 16 vCPUs (AMD EPYC, Intel Xeon)."]}